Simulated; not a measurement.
{"material": "Fm-3m Fe₃Si(100) on Cmcm TiSi₂(010)", "family": "joints between two conductors", "design": {"substrate": "TiSi2 Cmcm", "film": "Fe3Si", "fit": 1}, "method": "Our DFT code. r²SCAN+rVV10 with PAW at 480 eV and a dipole correction, on two stoichiometric slabs that meet at one interface, in vacuum. Each slab is about 12 Å thick. The learned potential PET-MAD, with D3, thins the strained film, relaxes each slab's far face, and searches the placings of a few stored endings. It moves a magnetic metal, and some other magnets, only as a whole, and those thin as a usual metal does. For up to three pairs of endings, DFT then relaxes up to 6 Å on each side of the interface, with the rest of the film rigid, and the same atoms of each slab alone. The values are those of the pair with the highest work of separation less the cost of its two cuts, which is the potential's less what the bare slabs gain in DFT. The crystals were relaxed once beforehand in VASP's r²SCAN+rVV10, and PET-MAD ranked their faces.", "check_against_measurements": {"summary": "The works were compared with published values for 30 pairs. The 6 pairs of solid elements, whose values rest on estimated surface energies, were 0.27 J/m² off (root mean square), but the 24 of a metal on a carbide, nitride or boride, mostly measured as liquid drops and then raised by 28% (the median by which the solid metals' calculated surface energies exceed their liquids' measured surface tensions), were 1.3 J/m² too high on average, and their differences hardly beat predicting none (1.15 against 1.26 J/m²). The work functions of 41 faces, nearly all of elements, were 0.31 eV off, and 0.11 eV too low on average. Works between other compounds, and the distance, are unchecked. About a fifth of the library was added after this comparison: most of its magnets, ordered alloys and semimetals, every crystal of over 24 atoms, and those with Pr, Nd or a noble gas.", "properties": {"work of separation": {"bar": "missed, with an error in a change of 1.18 J/m², against a bar of 0.45 and 1.44 for predicting no change", "least_change_taken_as_resolved": "1.45 J/m²"}, "contact potential": {"bar": "missed, with an error in a change of 0.41 eV, against a bar of 0.30 and 0.82 for predicting no change", "least_change_taken_as_resolved": "0.45 eV"}}}, "no_result": "The electrons did not reach self-consistency.", "run_times": ["structure search with the learned potential PET-MAD and D3 (140 atoms): 180 s on 16 vCPUs (Intel Xeon).", "r²SCAN+rVV10 relaxation of a slab in our DFT code, with no result: 6,195 s on 16 vCPUs (AMD EPYC).", "r²SCAN+rVV10 relaxation of a slab in our DFT code, 8 runs (60 to 140 atoms): 22 to 1,658 s each on 16 vCPUs (AMD EPYC, Intel Xeon).", "r²SCAN+rVV10 single point of a slab in our DFT code, 4 runs (60 to 80 atoms): 21 to 333 s each on 16 vCPUs (AMD EPYC).", "r²SCAN+rVV10 single point of a slab in our DFT code, 2 runs (140 atoms): 265 to 344 s each on 60 vCPUs (AMD EPYC)."]}